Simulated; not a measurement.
{"formula": "Cu2SiS3", "space_group": "Cmc2_1", "property": "Bader charges", "method": {"name": "r²SCAN, with Bader's analysis of the density", "program": "our DFT code", "known_error": "In our tests on over 100 crystals, our DFT code's and VASP's mean charges of an element differed by 0.01 e in the median, and by about 0.3 e at most, in perchlorates, where our DFT code's match a calculation with all the electrons."}, "notes": ["Sites are numbered by element in the order of the structure's list, and are given only where an element's atoms differ by 0.05 e or more.", "A Bader charge is not an oxidation state: in a salt it's usually smaller, and in an alloy it also counts how the atoms share the space.", "Our own script averages the atoms' charges, and gives any maximum of the density on a bond between two like atoms of a non-metal or metalloid to those atoms.", "The remaining notes are on the crystal's structure and ground state.", "r²SCAN puts Cu's and Ag's filled d levels too high, so such a compound's gap is typically 0.6 to 1.1 eV too narrow, and can close."], "values": {"mean_charges_e": {"Cu": 0.55, "Si": 2.57, "S": -1.22}, "charges_of_unlike_sites_e": {"S1": -1.3, "S2": -1.18}, "mean_basin_volumes_Å3": {"Cu": 13.4, "Si": 6.4, "S": 23.8}}, "structure": {"cell": {"a": 10.91, "b": 6.352, "c": 6.043}, "sites": [["Cu", "8b", 0.1614, 0.1637, 0], ["Si", "4a", 0, 0.3309, 0.4711], ["S", "4a", 0, 0.3449, 0.8428], ["S", "8b", 0.1616, 0.1771, 0.3749]], "relaxed_in": "r²SCAN", "starting_structure": "a calculated one from the Materials Project"}, "ground_state": {"method": "r²SCAN", "program": "our DFT code", "energy_above_hull_meV_per_atom": 8, "magnetic_order": "none"}, "run_times": {"this_property": ["Our DFT code, r²SCAN single point with Bader charges (12 atoms, 180 k-points): 38 s on 4 vCPUs (AMD EPYC)."]}}